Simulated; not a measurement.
{"formula": "Ag2CO3", "space_group": "C2/c", "property": "Bader charges", "method": {"name": "r²SCAN, with Bader's analysis of the density", "program": "our DFT code", "known_error": "In our tests on over 100 crystals, our DFT code's and VASP's mean charges of an element differed by 0.01 e in the median, and by about 0.3 e at most, in perchlorates, where our DFT code's match a calculation with all the electrons."}, "notes": ["A Bader charge is not an oxidation state: in a salt it's usually smaller, and in an alloy it also counts how the atoms share the space.", "Our own script averages the atoms' charges, and gives any maximum of the density on a bond between two like atoms of a non-metal or metalloid to those atoms.", "The remaining notes are on the crystal's structure and ground state.", "r²SCAN puts Cu's and Ag's filled d levels too high, so such a compound's gap is typically 0.8 to 1.5 eV too narrow, and can close."], "values": {"mean_charges_e": {"Ag": 0.69, "C": 2.36, "O": -1.25}, "mean_basin_volumes_Å3": {"Ag": 18.2, "C": 3.0, "O": 12.7}}, "structure": {"cell": {"a": 9.43, "b": 5.965, "c": 6.411, "beta": 120.91}, "sites": [["Ag", "8f", 0.1484, 0.0533, 0.237], ["C", "4e", 0, 0.5338, 0.25], ["O", "4e", 0, 0.7482, 0.25], ["O", "8f", 0.1321, 0.4251, 0.3003]], "relaxed_in": "r²SCAN", "starting_structure": "a calculated one from the Open Quantum Materials Database"}, "ground_state": {"method": "r²SCAN", "program": "our DFT code", "energy_above_hull_meV_per_atom": 51, "magnetic_order": "none"}, "notes_on_the_results": {"notes": ["The remaining notes are on the crystal's structure and ground state.", "The crystal lies 51 meV per atom above another structure of this formula, a measured one (COD 1007035) in space group P2_1/m."]}, "run_times": {"this_property": ["Our DFT code, r²SCAN single point with Bader charges (12 atoms, 240 k-points): 26 s on 4 vCPUs (AMD EPYC)."]}}